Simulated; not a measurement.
{"formula": "TiTa3Nb3", "space_group": "P2_1/m", "property": "orbital make-up of the electronic states", "method": {"name": "r²SCAN, with Löwdin's projections of the states", "program": "our DFT code", "known_error": "In our tests on 61 crystals, our DFT code and VASP agreed within 0.05 eV on a centre and 1 point on a share nine times in ten, but another choice of orbitals often changes a share by 10 to 60% of itself, and typically moves a centre by 0.1 eV, or by 0.3 for an early metal's d and 0.7 for a metal's p."}, "notes": ["Our DFT code projects the states on free atoms' orbitals, made orthogonal by Löwdin's method, and our own script averages over energy, so counts and shares are approximate.", "A shell's centre is the mean energy of the middle 80% of its filled states, over all its element's atoms, and its marks are the means around their 10% and 90% points. Its count includes its share of the bonds, so a formally empty shell has one too.", "Energies are from the Fermi level, and states are counted down to −17 eV. A shell may have gaps between its marks, so its centre is a mean and needn't be a level. Weight in a distant band can pull a mark far out, and the centre too.", "Densities of states are of both spins, and are converged to about 5%, except beside narrow peaks and in dips. Those at the Fermi level are averaged over about 0.1 eV, so beside a steep edge they take in its tail.", "The rest of the states lies in shells that aren't named, such as most elements' outer s, or in no orbital, as between the atoms. Most metals' empty p shells aren't projected on, so their neighbours' counts and shares take in part of that weight.", "These states are calculated without spin–orbit coupling, which would split Ta 5d."], "structure": {"cell": {"a": 7.189, "b": 4.657, "c": 8.065, "beta": 111.96}, "sites": [["Ti", "2e", 0.2166, 0.25, 0.3217], ["Ta", "2e", 0.3611, 0.25, 0.0346], ["Ta", "2e", 0.5003, 0.25, 0.7447], ["Ta", "2e", 0.7845, 0.25, 0.1794], ["Nb", "2e", 0.0664, 0.25, 0.6099], ["Nb", "2e", 0.6414, 0.25, 0.4614], ["Nb", "2e", 0.931, 0.25, 0.8998]], "relaxed_in": "r²SCAN", "starting_structure": "a calculated one from the Alexandria database"}, "values": {"filled_shells": {"Ti 3d": {"electrons_per_atom": 2.8, "centre_eV": -1.21, "lower_mark_eV": -3.0, "upper_mark_eV": -0.2}, "Ta 5d": {"electrons_per_atom": 4.0, "centre_eV": -1.7, "lower_mark_eV": -3.5, "upper_mark_eV": -0.3}, "Nb 4d": {"electrons_per_atom": 4.4, "centre_eV": -1.61, "lower_mark_eV": -3.4, "upper_mark_eV": -0.3}}, "states_at_the_fermi_level_per_eV_per_atom": 1.46, "mean_states_per_eV_per_atom_in_ranges_from_the_fermi_level": {"−1.5 to 0 eV": 1.57, "−0.3 to 0 eV": 1.66, "0 to 0.3 eV": 1.24, "0 to 1.5 eV": 0.71}, "shares_at_the_fermi_level_percent": {"Nb 4d": 36, "Ta 5d": 33, "Ti 3d": 16, "the rest": 15}, "states_at_the_fermi_level_per_eV_per_atom_of_its_element": {"Ti 3d": 1.64, "Ta 5d": 1.12, "Nb 4d": 1.21}}, "ground_state": {"method": "r²SCAN", "program": "our DFT code", "energy_above_hull_meV_per_atom": 29, "magnetic_order": "none"}, "notes_on_the_results": {"notes": ["Within 1.5 eV of the Fermi level the density of states, per eV and atom and averaged over about 0.1 eV, is highest (1.95) at −1.30 eV. It stays above half of that from −1.63 to +0.47 eV, which reaches beyond those 1.5 eV. Within 1.5 eV of the Fermi level it is lowest (0.36) at +1.00 eV."]}, "run_times": {"this_property": ["Our DFT code, r²SCAN single point with density of states (14 atoms, 240 k-points, 1,260-point k-mesh for the density of states): 64 s on 16 vCPUs (AMD EPYC)."]}}